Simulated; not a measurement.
{"formula": "Ba2AgGe3", "space_group": "Fmmm", "property": "relaxed structure and formation energy", "method": {"name": "r²SCAN", "program": "dft", "known_error": "On alloys and other crystals with few anions or none in our tests, it missed measured formation enthalpies by 0.05 eV per atom and volumes by 1.5% on average. Its competing phases and elements may have used any of our builds. Put on one zero, their energies agreed within 0.13 meV per atom in nine of ten, but about one magnetic run in fifty ended in another state."}, "notes": ["A learned potential took the relaxation's first steps, and DFT finished it. No distortion of lower symmetry was looked for, except any that an order of spins or orbitals brings, so the crystal may be unstable against one.", "The hull is built from a list of measured and predicted phases of these elements, in the same method. Most of those were relaxed by a learned potential and then loosely by DFT, which in a few left the potential's cell as it was.", "In our tests the cohesive energies of 22 transition metals missed by 0.4 eV per atom on average, and a compound carries its elements' errors in proportion.", "The states at the Fermi level are averaged over about 0.1 eV.", "A label such as Ba1 counts that element's sites, in the structure's order.", "The formation energy is relative to bcc Ba, fcc Ag and diamond Ge."], "values": {"formation_energy_eV_per_atom": -0.619, "energy_above_hull_meV_per_atom": 0, "cohesive_energy_eV_per_atom": 3.72, "band_gap_eV": 0.0, "states_at_fermi_level_per_eV_per_atom": 0.17, "unenhanced_sommerfeld_coefficient_mJ_per_K2_per_mol_of_atoms": 0.39, "density_g_per_cm3": 5.91, "volume_Å3_per_atom": 28.11, "magnetic_order": "none", "dimensions_of_bonding": 3, "is_polar": false, "nearest_neighbours_Å": {"Ge–Ge": 2.5, "Ag–Ge": 2.61, "Ba–Ge": 3.48, "Ba–Ag": 3.57}, "neighbours": {"Ba1": "4 Ag at 3.57 Å and 8 Ge (4 at 3.58 and 4 at 3.59 Å)", "Ba2": "10 Ge (2 at 3.48, 4 at 3.50 and 4 at 3.61 Å) and 2 Ag at 3.59 Å", "Ag": "3 Ge (2 at 2.61 and 1 at 2.62 Å) and 6 Ba (4 at 3.57 and 2 at 3.59 Å)", "Ge1": "2 Ge at 2.51 Å, 1 Ag at 2.62 Å and 6 Ba (2 at 3.48 and 4 at 3.59 Å)", "Ge2": "2 Ge at 2.50 and 2.51 Å, 1 Ag at 2.61 Å and 6 Ba (2 at 3.50, 2 at 3.58 and 2 at 3.61 Å)"}, "lowest_mixture_of_other_formulas": [{"formula": "Ba3Ag2Ge4", "space_group": "C2/m", "share_of_atoms": 0.75, "formation_energy_eV_per_atom": -0.549, "structure_is_from": "Alexandria"}, {"formula": "BaGe2", "space_group": "Pnma", "share_of_atoms": 0.25, "formation_energy_eV_per_atom": -0.631, "structure_is_from": "the Materials Project"}], "energy_above_that_mixture_meV_per_atom": -50}, "structure": {"cell": {"a": 8.881, "b": 9.915, "c": 15.324}, "sites": [["Ba", "8f", 0.25, 0.25, 0.25], ["Ba", "8h", 0, 0.2458, 0], ["Ag", "8i", 0, 0, 0.3336], ["Ge", "8i", 0, 0, 0.1625], ["Ge", "16n", 0.2457, 0, 0.0815]], "relaxed_in": "r²SCAN", "before_relaxation": {"source": "a calculated one, made by putting other elements into a structure from the Materials Project or the Crystallography Open Database and relaxing it with the learned potential PET-OMat", "space_group": "Fmmm", "cell": {"a": 8.973, "b": 9.948, "c": 15.486}, "sites": [["Ba", "8f", 0.25, 0.25, 0.25], ["Ba", "8h", 0, 0.2472, 0], ["Ag", "8i", 0, 0, 0.3333], ["Ge", "8i", 0, 0, 0.1631], ["Ge", "16n", 0.2463, 0, 0.0816]]}}, "notes_on_the_results": {"notes": ["Another structure of this formula, one built by analogy with a form of Ba₂AgSi₃, in space group Fddd, lies 2 meV per atom below the crystal, which counts as a tie, and has nearly the same volume.", "No moments survive from a start with parallel spins.", "It has no gap, as the valence and conduction bands overlap, by at least 0.33 eV."]}, "run_times": {"relaxation_and_ground_state": ["The learned potential PET-MAD, first guess at the structure, which DFT may not use (12 atoms): 12 s on 4 vCPUs (AMD EPYC).", "r²SCAN single point, 4 runs (12 atoms): from 18 s (32 k-points, spin-polarised) to 42 s (96 k-points, spin-polarised, light settings) on 4 vCPUs (Intel Xeon), summing to 1.7 min.", "r²SCAN relaxation (12 atoms, 128 k-points, 5 steps): 30 s on 4 vCPUs (Intel Xeon Platinum 8488C).", "r²SCAN single point with band energies, 4 runs (12 atoms, 147 k-points): from 18 s (bands at 15 k-points) to 1.7 min (bands at 383 k-points) on 4 vCPUs (Intel Xeon), summing to 3.7 min.", "Together these used 24 vCPU-minutes."]}}